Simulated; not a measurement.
{"formula": "Rb2YNpO6", "space_group": "Fm-3m", "property": "refractive index and optical absorption", "method": {"name": "r²SCAN by independent particles, moved to HSE06's gap, without excitons, local fields, phonons or spin–orbit coupling", "program": "dft", "known_error": "In our tests on 54 crystals with direct gaps over 1.2 eV, it missed the refractive index measured below the gap by 3% on average, while Abbe numbers were about a quarter too high, and absorption near the edge was often only half the measured."}, "notes": ["The onsets share the error of HSE06's gap. In our three tests on gaps that end in an empty f level, HSE06 without spin–orbit coupling lay 0 to 1.1 eV above the measured optical gap.", "Coordinates of k are in the reciprocal axes of the conventional cell.", "The remaining notes are on the crystal's structure and ground state.", "Where empty 5f levels set the gap, that in r²SCAN can be far narrower than a hybrid functional's, and we haven't tested it against measurement.", "With spin–orbit coupling a gap in r²SCAN is usually too narrow, so it needn't be nearer the real one than the gap without."], "caution": "Some of these results are doubtful; see the notes after them.", "values": {"refractive_index_at_long_wavelengths": 2.04, "electronic_permittivity": 4.16, "refractive_index_at_589_nm": 2.12, "abbe_number": 17, "onset_of_direct_absorption_at_1_per_μm_eV": 3.87, "onset_above_band_gap_eV": 0.82, "onset_of_direct_absorption_at_10_per_μm_eV": 3.94, "direct_absorption_at_589_nm_per_μm": 0, "efficiency_of_an_ideal_solar_cell_0.5_μm_thick_by_direct_absorption_percent": 0.7}, "structure": {"cell": {"a": 8.598}, "sites": [["Rb", "8c", 0.25, 0.25, 0.25], ["Y", "4a", 0, 0, 0], ["Np", "4b", 0.5, 0.5, 0.5], ["O", "24e", 0.2647, 0, 0]], "relaxed_in": "r²SCAN", "starting_structure": "a calculated one from the Alexandria database"}, "ground_state": {"method": "r²SCAN", "program": "dft", "energy_above_hull_meV_per_atom": 21, "magnetic_order": "none"}, "notes_on_the_results": {"notes": ["Every transition is moved up by 1.67 eV, which makes the least direct gap 3.06 eV, as in HSE06. That is also its band gap, to within 0.02 eV.", "The transition across r²SCAN's least direct gap, at a point near k = (0.86, 0.38, 0), is forbidden or nearly so: its Kane energy 2|p|²/m is under 0.01 eV. No transition at that point up to 3.0 eV higher has a mean Kane energy of 1 eV.", "Direct absorption that is under 1 per μm, but can still matter in a thick piece, begins at the least direct gap of 3.06 eV.", "Up to 10 eV, the mean ε₂, smoothed by 0.1 eV, has 6 peaks, of which the lowest in energy and the most prominent are 5.2 at 4.3 eV, 4.3 at 5.7 eV, 5.1 at 7.4 eV and 4.3 at 9.1 eV.", "Sunlight (AM1.5G) offers 1.6 mA/cm² above the band gap of 3.05 eV, of which a film 500 nm thick on a mirror, with no reflection at its front, absorbs 0.3. With only the radiative loss of a perfect absorber with that gap, a film's efficiency would be 0.7%. That is as uncertain as the absorption near the edge.", "The shift exceeds the gap that it corrects, so the strength of the absorption near the edge is uncertain. With an empty 5f shell, the real absorption can begin far under HSE06's gap. UO₃'s begins about 1 eV under it (Wei et al., Chem. Sci. 16, 6744, 2025), and uranyl salts absorb from 2.5 eV (Skrodzki et al., Sci. Rep. 8, 11629, 2018), though our HSE06 gives UO₂F₂ a gap of 5.0 eV. If p, d or f levels of Np form a band edge, spin–orbit coupling mixes them, which can brighten a weak or forbidden transition, though not one that parity forbids. r²SCAN misplaces the f levels of Np, so the transitions from or to them are unreliable.", "Spin–orbit coupling, which is left out, narrows the least direct gap by 0.35 eV, and may move the onsets by as much. The Abbe number would be lower, with the edge so near to blue light. A solar cell's efficiency could be far from this one."]}, "run_times": {"this_property": ["HSE06 single point with band energies, 2 runs (10 atoms, 5×5×5 k-mesh): 34 s (bands at 1 k-point) and 72 s (bands at 7 k-points) on 16 vCPUs (Intel Xeon).", "r²SCAN single point with independent-particle optics, 2 runs (10 atoms, 5×5×5 k-mesh): 10 s (1 k-point for the optics, 31 empty bands) and 79 s (51 empty bands, k·p interpolation between the k-points) on 4 vCPUs (Intel Xeon).", "Together these used 34 vCPU-minutes."]}}